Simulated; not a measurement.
{"formula": "BaRh2Sb", "space_group": "R-3m", "property": "Mössbauer parameters", "of": {"nucleus": "121Sb"}, "method": {"name": "r²SCAN+rVV10", "program": "dft", "known_error": "In our tests its isomer shifts missed 16 measured ones by 0.5 mm/s on average, and its quadrupole couplings missed 83 measured ones of various elements, three of them Sb's, by 10% in the median."}, "notes": ["The parameters are for atoms at rest. Velocities are for the γ ray of 37.13 keV. The coupling is eQVzz, for the ground level's tabulated quadrupole moment Q of −543 mb (Stone, IAEA, INDC(NDS)-0833, 2021).", "The isomer shift is against InSb, from the density at the nucleus by a straight line that is fitted to the measured shifts of 16 sites. In our tests that line put InSb itself at +0.47 mm/s, and not at zero. How well it ranks similar crystals hasn't been tested.", "Spin–orbit coupling is left out, which can move the gradients at and beside Sb. In our tests it moved some heavy elements' by next to nothing, and Bi's in Bi₂Se₃ by over half."], "structure": {"cell": {"a": 4.498, "c": 16.624}, "sites": [["Ba", "3a", 0, 0, 0], ["Rh", "6c", 0, 0, 0.1947], ["Sb", "3b", 0, 0, 0.5]], "relaxed_in": "r²SCAN+rVV10", "starting_structure": "a calculated one from the Alexandria database"}, "values": {"sites": {"Sb": {"isomer_shift_mm_per_s": 2.44, "quadrupole_coupling_mm_per_s": -3.69, "Vzz_1e21_V_per_m2": 8.41, "asymmetry": 0, "Vzz_axis": "along c"}}}, "ground_state": {"method": "r²SCAN+rVV10", "program": "dft", "energy_above_hull_meV_per_atom": 81, "magnetic_order": "none"}, "notes_on_the_results": {"notes": ["By Löwdin's projections, Sb's valence shell holds 1.45 s and 3.44 p electrons, of which the p orbital along the axis of Vzz holds 1.18 electrons, and the two across it 1.13 each on average. These counts move charge from anions to cations, so they compare only between sites with like neighbours, and to about 0.03 electron. In our tests an imbalance of under 0.2 electron followed the gradient poorly. In a few test crystals an s electron was worth about −19 mm/s of shift, and a p electron +1."]}, "run_times": {"this_property": ["r²SCAN+rVV10 single point with electric field gradients, 2 runs (4 atoms): 17 s (5,324 k-points) and 22 s (12,800 k-points) on 16 vCPUs (AMD EPYC).", "r²SCAN+rVV10 single point (4 atoms, 2,560 k-points): 28 s on 4 vCPUs (AMD EPYC).", "Together these used 12 vCPU-minutes."]}}